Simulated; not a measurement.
{"formula": "HfCu8Au3", "space_group": "R3m", "property": "orbital make-up of the electronic states", "method": {"name": "r²SCAN, with Löwdin's projections of the states", "program": "our DFT code", "known_error": "In our tests on 61 crystals, our DFT code and VASP agreed within 0.05 eV on a centre and 1 point on a share nine times in ten, but another choice of orbitals often changes a share by 10 to 60% of itself, and typically moves a centre by 0.1 eV, or by 0.3 for an early metal's d and 0.7 for a metal's p."}, "notes": ["Our DFT code projects the states on free atoms' orbitals, made orthogonal by Löwdin's method, and our own script averages over energy, so counts and shares are approximate.", "A shell's centre is the mean energy of the middle 80% of its filled states, over all its element's atoms, and its marks are the means around their 10% and 90% points. Its count includes its share of the bonds, so a formally empty shell has one too.", "Energies are from the Fermi level, and states are counted down to −12 eV, or −17 for Hf 5d. A shell may have gaps between its marks, so its centre is a mean and needn't be a level. Weight in a distant band can pull a mark far out, and the centre too.", "Densities of states are of both spins, and are converged to about 5%, except beside narrow peaks and in dips. Those at the Fermi level are averaged over about 0.1 eV, so beside a steep edge they take in its tail.", "These states are calculated without spin–orbit coupling, which would split Au 5d and Hf 5d."], "caution": "Some of these results are doubtful; see the notes after them.", "values": {"filled_shells": {"Hf 5d": {"electrons_per_atom": 3.2, "centre_eV": -3.18, "lower_mark_eV": -6.3, "upper_mark_eV": -0.4}, "Cu 3d": {"electrons_per_atom": 9.8, "centre_eV": -3.09, "lower_mark_eV": -4.8, "upper_mark_eV": -1.9}, "Au 5d": {"electrons_per_atom": 9.7, "centre_eV": -4.82, "lower_mark_eV": -6.2, "upper_mark_eV": -2.5}}, "states_at_the_fermi_level_per_eV_per_atom": 0.33, "mean_states_per_eV_per_atom_in_ranges_from_the_fermi_level": {"−1.5 to 0 eV": 0.37, "−0.3 to 0 eV": 0.38, "0 to 0.3 eV": 0.42, "0 to 1.5 eV": 0.29}, "shares_at_the_fermi_level_percent": {"Cu 3d": 20, "Hf 5d": 20, "Au 5d": 5, "the rest": 54}, "states_at_the_fermi_level_per_eV_per_atom_of_its_element": {"Hf 5d": 0.79, "Cu 3d": 0.1, "Au 5d": 0.07}}, "structure": {"cell": {"a": 4.852, "c": 24.042}, "sites": [["Hf", "3a", 0, 0, 0], ["Cu", "3a", 0, 0, 0.1857], ["Cu", "3a", 0, 0, 0.6861], ["Cu", "9b", 0.1673, 0.8327, 0.2687], ["Cu", "9b", 0.1665, 0.8335, 0.7697], ["Au", "3a", 0, 0, 0.3724], ["Au", "3a", 0, 0, 0.4969], ["Au", "3a", 0, 0, 0.8774]], "relaxed_in": "r²SCAN", "starting_structure": "a calculated one from the Alexandria database"}, "ground_state": {"method": "r²SCAN", "program": "our DFT code", "energy_above_hull_meV_per_atom": 57, "magnetic_order": "none"}, "notes_on_the_results": {"notes": ["Within 1.5 eV of the Fermi level the density of states, per eV and atom and averaged over about 0.1 eV, is highest (0.60) at the lower end of that range. Within 1.5 eV of the Fermi level it is lowest (0.12) at +1.45 eV.", "The rest of the states lies in shells that aren't named, such as most elements' outer s, or in no orbital, as between the atoms. At the Fermi level it is so large that the named shells are a poor description. Most metals' empty p shells aren't projected on, so their neighbours' counts and shares take in part of that weight."]}, "run_times": {"this_property": ["Our DFT code, r²SCAN single point with density of states (12 atoms, 9×9×9 k-mesh, 16×16×16 k-mesh for the density of states): 3.0 min on 16 vCPUs (Intel Xeon)."]}}